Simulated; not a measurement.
{"formula": "Pt8Zn2Si", "space_group": "C2/m", "property": "relaxed structure and formation energy", "method": {"name": "r²SCAN", "program": "our DFT code", "known_error": "On alloys and other crystals with few anions or none in our tests, it missed measured formation enthalpies by 0.05 eV per atom and volumes by 1.5% on average. Its competing phases and elements may have used any of our builds. Put on one zero, their energies agreed within 0.13 meV per atom in nine of ten, but about one magnetic run in fifty ended in another state."}, "notes": ["A learned potential took the relaxation's first steps, and DFT finished it. No distortion of lower symmetry was looked for, except any that an order of spins or orbitals brings, so the crystal may be unstable against one.", "The values with spin–orbit coupling rest on a further run, with no atom moved. All the others leave it out. In our tests on six compounds, our DFT code and VASP differed by 0.01 eV per atom on average in the coupling's effect on the formation energy.", "The hull is built from a list of measured and predicted phases of these elements, in the same method. Most of those were relaxed by a learned potential and then loosely by DFT, which in a few left the potential's cell as it was.", "In our tests the cohesive energies of 22 transition metals missed by 0.4 eV per atom on average, and a compound carries its elements' errors in proportion.", "The states at the Fermi level are averaged over about 0.1 eV.", "A label such as Pt1 counts that element's sites, in the structure's order.", "The formation energy is relative to fcc Pt, hcp Zn and diamond Si.", "Our list of phases has no other structure of this formula, so none was compared."], "structure": {"cell": {"a": 16.253, "b": 3.995, "c": 5.425, "beta": 108.18}, "sites": [["Pt", "4i", 0.109, 0, 0.4219], ["Pt", "4i", 0.1404, 0, 0.9588], ["Pt", "4i", 0.2844, 0, 0.6988], ["Pt", "4i", 0.4832, 0, 0.2463], ["Zn", "4i", 0.3143, 0, 0.2543], ["Si", "2a", 0, 0, 0]], "relaxed_in": "r²SCAN", "before_relaxation": {"source": "a calculated one from the Alexandria database", "space_group": "C2/m", "cell": {"a": 16.254, "b": 4.055, "c": 5.475, "beta": 108.16}, "sites": [["Pt", "4i", 0.1083, 0, 0.4241], ["Pt", "4i", 0.1414, 0, 0.9612], ["Pt", "4i", 0.2854, 0, 0.699], ["Pt", "4i", 0.4826, 0, 0.2453], ["Zn", "4i", 0.3146, 0, 0.2549], ["Si", "2a", 0, 0, 0]]}}, "values": {"formation_energy_eV_per_atom": -0.397, "energy_above_hull_meV_per_atom": 83, "cohesive_energy_eV_per_atom": 5.22, "band_gap_eV": 0.0, "states_at_fermi_level_per_eV_per_atom": 0.53, "unenhanced_sommerfeld_coefficient_mJ_per_K2_per_mol_of_atoms": 1.26, "density_g_per_cm3": 17.07, "volume_Å3_per_atom": 15.21, "magnetic_order": "none", "formation_energy_with_spin_orbit_eV_per_atom": -0.361, "band_gap_with_spin_orbit_eV": 0.0, "states_at_fermi_level_with_spin_orbit_per_eV_per_atom": 0.56, "dimensions_of_bonding": 3, "is_polar": false, "nearest_neighbours_Å": {"Pt–Si": 2.36, "Pt–Zn": 2.53}, "neighbours": {"Pt1": "1 Si at 2.42 Å, 2 Zn at 2.69 Å and 7 Pt at 2.71 to 2.85 Å", "Pt2": "1 Si at 2.36 Å, 3 Zn (2 at 2.53 and 1 at 2.78 Å) and 7 Pt at 2.71 to 3.09 Å", "Pt3": "4 Zn (1 at 2.60, 2 at 2.62 and 1 at 2.90 Å) and 8 Pt at 2.74 to 3.09 Å", "Pt4": "2 Si at 2.47 Å, 6 Pt (1 at 2.63, 4 at 2.80 and 1 at 2.89 Å) and 1 Zn at 2.76 Å", "Zn": "10 Pt at 2.53 to 2.90 Å", "Si": "8 Pt (2 at 2.36, 2 at 2.42 and 4 at 2.47 Å) [cube]"}, "shortest_distances_of_other_pairs_Å": {"Zn–Zn": 3.52, "Si–Si": 3.99}, "lowest_mixture_of_other_formulas": [{"formula": "Pt3Zn", "space_group": "Pm-3m", "share_of_atoms": 0.545, "formation_energy_eV_per_atom": -0.364, "structure_is_from": "the Materials Project"}, {"formula": "Pt7ZnSi2", "space_group": "I4/mmm", "share_of_atoms": 0.455, "formation_energy_eV_per_atom": -0.619, "structure_is_by_analogy": true}], "energy_above_that_mixture_meV_per_atom": 83}, "notes_on_the_results": {"notes": ["No lower state came from starting with parallel spins."]}, "run_times": {"relaxation_and_ground_state": ["The learned potential PET-MAD, first guess at the structure, which DFT may not use (11 atoms): 19 s on 4 vCPUs (AMD EPYC).", "Our DFT code, r²SCAN single point, 2 runs (11 atoms): 8 s (225 k-points, light settings) and 12 s (64 k-points, spin-polarised) on 4 vCPUs (AMD EPYC).", "Our DFT code, r²SCAN single point, 3 runs (11 atoms): from 10 s (225 k-points, spin-polarised, light settings) to 14 s (560 k-points) on 16 vCPUs (Intel Xeon), summing to 38 s.", "Our DFT code, r²SCAN relaxation (11 atoms, 243 k-points, 6 steps): 11 s on 16 vCPUs (AMD EPYC).", "Our DFT code, r²SCAN single point with band energies (11 atoms, 240 k-points, bands at 372 k-points): 19 s on 16 vCPUs (Intel Xeon).", "Our DFT code, r²SCAN single point with density of states (11 atoms, 120 k-points, 960-point k-mesh for the density of states): 10 s on 16 vCPUs (Intel Xeon).", "Our DFT code, r²SCAN+SOC single point with density of states (11 atoms, 120 k-points, 960-point k-mesh for the density of states): 48 s on 16 vCPUs (Intel Xeon).", "Together these used 36 vCPU-minutes."]}}